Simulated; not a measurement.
{"formula": "La3GaSn2", "space_group": "Pnma", "property": "Bader charges", "method": {"name": "r²SCAN, with Bader's analysis of the density", "program": "our DFT code", "known_error": "In our tests on over 100 crystals, our DFT code's and VASP's mean charges of an element differed by 0.01 e in the median, and by about 0.3 e at most, in perchlorates, where our DFT code's match a calculation with all the electrons."}, "notes": ["Sites are numbered by element in the order of the structure's list, and are given only where an element's atoms differ by 0.05 e or more.", "A Bader charge is not an oxidation state: in a salt it's usually smaller, and in an alloy it also counts how the atoms share the space.", "Our own script averages the atoms' charges, and gives any maximum of the density on a bond between two like atoms of a non-metal or metalloid to those atoms.", "Electrons between the atoms, as in an electride, count as an atom's unless the density has a maximum there.", "The values leave out spin–orbit coupling."], "caution": "The crystal's structure or ground state is in some doubt; see the notes after the results.", "values": {"mean_charges_e": {"La": 1.28, "Ga": -0.88, "Sn": -1.47}, "charges_of_unlike_sites_e": {"Sn1": -1.63, "Sn2": -1.32}, "mean_basin_volumes_Å3": {"La": 27.4, "Ga": 26.0, "Sn": 39.2}}, "structure": {"cell": {"a": 12.922, "b": 4.563, "c": 12.655}, "sites": [["La", "4c", 0.0538, 0.25, 0.1191], ["La", "4c", 0.2089, 0.25, 0.7976], ["La", "4c", 0.3808, 0.25, 0.0581], ["Ga", "4c", 0.1372, 0.25, 0.3594], ["Sn", "4c", 0.3052, 0.25, 0.5001], ["Sn", "4c", 0.4804, 0.25, 0.8134]], "relaxed_in": "r²SCAN", "starting_structure": "a calculated one from the Alexandria database"}, "ground_state": {"method": "r²SCAN", "program": "our DFT code", "energy_above_hull_meV_per_atom": 75, "magnetic_order": "antiferromagnetic"}, "notes_on_the_results": {"notes": ["The remaining notes are on the crystal's structure and ground state.", "DFT often gives a metal weak moments that the real one lacks, so this one's may not be real."]}, "run_times": {"this_property": ["Our DFT code, r²SCAN single point with Bader charges (24 atoms, 126 k-points, spin-polarised): 8.6 min on 16 vCPUs (Intel Xeon)."]}}